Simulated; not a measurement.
{"formula": "CuCr4RhSe8", "space_group": "F-43m", "property": "surface energy and work function", "of": {"face": "(1 0 0)", "terminations": ["Cu, with 2 Se at 1.21 Å beneath it as cut", "2 Se, with Cr2Se2 at 0.14 Å beneath it as cut"]}, "method": {"name": "r²SCAN on a slab", "program": "dft"}, "notes": ["The cut breaks 7.4 Cr–Se (2.55 Å) and 3.7 Cu–Se (2.39 Å) bonds per nm², for the two new faces together.", "The slab's two sides differ, so its energy and stress are their means, and any pair of numbers is in the order of the terminations.", "The slab is bare and stoichiometric. A learned potential (PET-OMat) chose its cut and starting positions, from which r²SCAN relaxed it, with its middle held.", "The remaining notes are on the crystal's structure and ground state.", "Without a U, r²SCAN can turn an insulating sulfide or selenide with moments into a metal, as r²SCAN did GaV₄S₈ in our tests, though most such metals had no gap in HSE06 either.", "r²SCAN can give a metal moments that are too large, or that the real one lacks, and can choose the wrong order."], "caution": "Some of these results are doubtful; see the notes after them.", "values": {"mean_surface_energy_J_per_m2": null, "work_function_eV": null}, "structure": {"cell": {"a": 10.424}, "sites": [["Cu", "4a", 0, 0, 0], ["Cr", "16e", 0.6277, 0.6277, 0.6277], ["Rh", "4c", 0.25, 0.25, 0.25], ["Se", "16e", 0.3834, 0.3834, 0.3834], ["Se", "16e", 0.8678, 0.8678, 0.8678]], "relaxed_in": "r²SCAN", "starting_structure": "a calculated one from the Open Quantum Materials Database", "slab": {"atoms": 28, "thickness_A": 10.4, "surface_cell": {"a": 7.37, "b": 7.37, "gamma": 90.0}}}, "ground_state": {"method": "r²SCAN", "program": "dft", "energy_above_hull_meV_per_atom": 68, "magnetic_order": "ferromagnetic", "kind_of_order_is_decided_in_this_method": false}, "notes_on_the_results": {"notes": ["The slab, or the cell that it's set against, may not have kept the crystal's state of spins and orbitals. So its figures are unreliable, and none is given as a value.", "The remaining notes are on the crystal's structure and ground state.", "The magnetic order is undecided, since the lowest states are too close to rank with confidence."], "on_the_method": {"known_error": "None applies, since it gives no value."}}, "run_times": {"this_property": ["The learned potential PET-OMat, first guess at the structure, which DFT may not use (14 atoms): 9 s on 4 vCPUs (Intel Xeon).", "The learned potential PET-OMat, screening and relaxations of candidate slabs, 3 runs (at most 96 atoms): from 90 s (1 face) to 3.0 min (7 faces) on 16 vCPUs (AMD EPYC), summing to 6.3 min.", "r²SCAN relaxation in a fixed cell, 4 runs (spin-polarised, cell with vacuum): from 1.7 min (28 atoms, 25 k-points, 5 steps) to 8.1 min (42 atoms, 20 k-points, 9 steps) on 16 vCPUs (Intel Xeon), summing to 14 min.", "r²SCAN single point, 7 runs (spin-polarised): from 96 s (28 atoms, 64 k-points, cell with vacuum) to 4.4 min (14 atoms, 832 k-points) on 16 vCPUs, summing to 18 min.", "Together these used 10 vCPU-hours.", "These runs were for 4 cuts of its faces together."]}}